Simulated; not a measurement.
{"formula": "TiCo4Zn3", "space_group": "I4/mmm", "property": "orbital make-up of the electronic states", "method": {"name": "r²SCAN, with Löwdin's projections of the states", "program": "our DFT code", "known_error": "In our tests on 61 crystals, our DFT code and VASP agreed within 0.05 eV on a centre and 1 point on a share nine times in ten, but another choice of orbitals often changes a share by 10 to 60% of itself, and typically moves a centre by 0.1 eV, or by 0.3 for an early metal's d and 0.7 for a metal's p."}, "notes": ["Our DFT code projects the states on free atoms' orbitals, made orthogonal by Löwdin's method, and our own script averages over energy, so counts and shares are approximate.", "A shell's centre is the mean energy of the middle 80% of its filled states, over all its element's atoms, and its marks are the means around their 10% and 90% points. Its count includes its share of the bonds, so a formally empty shell has one too.", "In our tests against measurement (in arXiv:1505.05245 and arXiv:2007.11150), r²SCAN put the d states of Zn and Cd 1.6 to 3.2 eV too high.", "Energies are from the Fermi level, and states are counted down to −12 eV, or −17 for Ti 3d and Zn 3d. A shell may have gaps between its marks, so its centre is a mean and needn't be a level. Weight in a distant band can pull a mark far out, and the centre too.", "Densities of states are of both spins, and are converged to about 5%, except beside narrow peaks and in dips. Those at the Fermi level are averaged over about 0.1 eV, so beside a steep edge they take in its tail.", "The rest of the states lies in shells that aren't named, such as most elements' outer s, or in no orbital, as between the atoms. Most metals' empty p shells aren't projected on, so their neighbours' counts and shares take in part of that weight.", "The remaining notes are on the crystal's structure and ground state.", "r²SCAN puts the magnetic metals Cr, Fe and Co too low in energy beside many of their compounds, so one that has been made can seem unstable, most of all where that element is among its competing phases.", "r²SCAN can give a metal moments that are too large, or that the real one lacks, and can choose the wrong order."], "caution": "The crystal's structure or ground state is in some doubt; see the notes after the results.", "structure": {"cell": {"a": 4.116, "c": 11.433}, "sites": [["Ti", "2a", 0, 0, 0], ["Co", "8g", 0, 0.5, 0.1268], ["Zn", "2b", 0, 0, 0.5], ["Zn", "4e", 0, 0, 0.2518]], "relaxed_in": "r²SCAN", "starting_structure": "a calculated one from the Alexandria database"}, "values": {"filled_shells": {"Ti 3d": {"electrons_per_atom": 3.1, "centre_eV": -1.96, "lower_mark_eV": -4.6, "upper_mark_eV": -0.6}, "Co 3d": {"electrons_per_atom": 8.0, "centre_eV": -1.8, "lower_mark_eV": -3.5, "upper_mark_eV": -0.5}, "Zn 3d": {"electrons_per_atom": 9.9, "centre_eV": -7.09, "lower_mark_eV": -7.5, "upper_mark_eV": -6.5}}, "states_at_the_fermi_level_per_eV_per_atom": 0.49, "mean_states_per_eV_per_atom_in_ranges_from_the_fermi_level": {"−1.5 to 0 eV": 1.41, "−0.3 to 0 eV": 0.76, "0 to 0.3 eV": 0.4, "0 to 1.5 eV": 0.47}, "shares_at_the_fermi_level_percent": {"Co 3d": 69, "Ti 3d": 9, "Zn 3d": 2, "the rest": 20}, "states_at_the_fermi_level_per_eV_per_atom_of_its_element": {"Ti 3d": 0.37, "Co 3d": 0.68, "Zn 3d": 0.025}}, "ground_state": {"method": "r²SCAN", "program": "our DFT code", "energy_above_hull_meV_per_atom": 82, "magnetic_order": "antiferromagnetic"}, "notes_on_the_results": {"notes": ["Within 1.5 eV of the Fermi level the density of states, per eV and atom and averaged over about 0.1 eV, is highest (1.96) at −0.65 eV. Within 1.5 eV of the Fermi level it is lowest (0.25) at +0.85 eV.", "The remaining notes are on the crystal's structure and ground state.", "In its magnetic order, a distortion strains the crystal by up to 2.1%, which is averaged out in the structure that is given."]}, "run_times": {"this_property": ["Our DFT code, r²SCAN single point with density of states (16 atoms, 294 k-points, 1,859-point k-mesh for the density of states, spin-polarised): 3.7 min on 16 vCPUs (Intel Xeon)."]}}